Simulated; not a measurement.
{"formula": "HgSH", "space_group": "P2_1/c", "property": "band gap", "method": {"name": "HSE06, without phonons or spin–orbit coupling, but for the values that name the coupling", "program": "dft", "known_error": ""}, "notes": ["The change that spin–orbit coupling makes to the gap is from HSE06 made self-consistent with it.", "Coordinates of k are in the reciprocal axes of the conventional cell."], "caution": "The crystal's structure or ground state is in some doubt; see the notes after the results.", "structure": {"cell": {"a": 6.305, "b": 6.478, "c": 6.401, "beta": 115.35}, "sites": [["Hg", "4e", 0.1491, 0.047, 0.4169], ["H", "4e", 0.2702, -0.0944, 0.049], ["S", "4e", 0.3656, 0.0753, 0.1766]], "relaxed_in": "r²SCAN+rVV10", "starting_structure": "a calculated one from the Alexandria database"}, "values": {"band_gap_eV": 2.45, "gap_type": "indirect", "valence_top_at": "zone-boundary point k = (0.5, 0, 0)", "conduction_bottom_at": "zone-boundary point k = (0, 0.5, 0.5)", "least_direct_gap_eV": 2.69, "least_direct_gap_at": "zone-boundary point k = (0.5, 0, 0)", "band_gap_with_spin_orbit_eV": 2.44, "least_direct_gap_with_spin_orbit_eV": 2.71}, "ground_state": {"method": "r²SCAN+rVV10", "program": "dft", "energy_above_hull_meV_per_atom": 40, "band_gap_eV": 1.96, "band_gap_with_spin_orbit_eV": 1.95, "magnetic_order": "none"}, "notes_on_the_results": {"notes": ["The remaining notes are on the crystal's structure and ground state.", "The crystal's relaxation moved far from the starting structure."]}, "run_times": {"this_property": ["HSE06 single point with band energies, 2 runs (12 atoms): 5 s (20 k-points, bands at 2 k-points) and 42 s (40 k-points, bands at 1 k-point) on 16 vCPUs.", "HSE06+SOC single point with band energies (12 atoms, 20 k-points, bands at 2 k-points): 1.9 min on 16 vCPUs (Intel Xeon Platinum 8175M).", "Together these used 43 vCPU-minutes."]}}